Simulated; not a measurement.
{"formula": "YPt10Bi", "space_group": "Pmmm", "property": "plasma frequency and Fermi velocity", "method": {"name": "r²SCAN", "program": "The DFT code and BoltzTraP2 26.3.1", "known_error": "In our tests on 28 metals, its plasma frequencies missed the measured ones by 13% in the median and were mostly too high, most of all in the magnets Fe and FeSn, at 1.7 and 2.6 times the measured."}, "notes": ["BoltzTraP2 interpolated the bands from 2820 irreducible k-points. The sums over the Fermi surface are at 300 K, without spin–orbit coupling. The plasma frequency is Drude's, unscreened. All electrons are taken to have one mean free path λ, which isn't calculated. Correlations that make electrons heavier are left out."], "structure": {"cell": {"a": 4.454, "b": 5.321, "c": 9.202}, "sites": [["Y", "1a", 0, 0, 0], ["Pt", "1d", 0.5, 0, 0.5], ["Pt", "1f", 0.5, 0.5, 0], ["Pt", "2q", 0, 0, 0.334], ["Pt", "2r", 0, 0.5, 0.1672], ["Pt", "4v", 0.5, 0.2468, 0.2453], ["Bi", "1g", 0, 0.5, 0.5]], "relaxed_in": "r²SCAN", "starting_structure": "a calculated one from the Alexandria database"}, "values": {"plasma_frequency_eV": 4.38, "rms_fermi_velocity_1e5_m_per_s": 4.41, "resistivity_times_mean_free_path_1e-16_ohm_m2": 12.1, "lowest_plasma_frequency_eV": 3.99, "highest_plasma_frequency_eV": 5.02, "resistivity_times_mean_free_path_along_best_axis_1e-16_ohm_m2": 8.92, "resistivity_times_mean_free_path_along_worst_axis_1e-16_ohm_m2": 15.2}, "ground_state": {"method": "r²SCAN", "program": "dft", "energy_above_hull_meV_per_atom": 48, "magnetic_order": "none"}, "notes_on_the_results": {"notes": ["The plasma frequency is 5.02 eV along a, 4.06 along c and 3.99 along b, with a root mean square of 4.38. On their own k-mesh, these sums have 0.69 states per eV and atom at the Fermi level.", "The resistivity times λ is 8.92 × 10⁻¹⁶ Ω m² along a, 14.4 along c and 15.2 along b, with a harmonic mean of 12.1."]}, "run_times": {"this_property": ["r²SCAN single point with band energies, 13 runs (12 atoms, 210 k-points): from 13 s (bands at 72 k-points) to 41 s (bands at 705 k-points) on 16 vCPUs, summing to 5.5 min.", "BoltzTraP2, band interpolation and Boltzmann transport, 5 runs (12 atoms, 9 bands): from 4 s (72 irreducible k-points) to 40 s (2,820 irreducible k-points) on 4 vCPUs (AMD EPYC), summing to 63 s.", "Together these used 92 vCPU-minutes."]}}